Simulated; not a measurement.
{"formula": "Ca2Zn3Ga5", "space_group": "Ibam", "property": "orbital make-up of the electronic states", "method": {"name": "r²SCAN, with Löwdin's projections of the states", "program": "our DFT code", "known_error": "In our tests on 61 crystals, our DFT code and VASP agreed within 0.05 eV on a centre and 1 point on a share nine times in ten, but another choice of orbitals often changes a share by 10 to 60% of itself, and typically moves a centre by 0.1 eV, or by 0.3 for an early metal's d and 0.7 for a metal's p."}, "notes": ["Our DFT code projects the states on free atoms' orbitals, made orthogonal by Löwdin's method, and our own script averages over energy, so counts and shares are approximate.", "A shell's centre is the mean energy of the middle 80% of its filled states, over all its element's atoms, and its marks are the means around their 10% and 90% points. Its count includes its share of the bonds, so a formally empty shell has one too.", "In our tests against measurement (in arXiv:1505.05245 and arXiv:2007.11150), r²SCAN put the d states of Zn and Cd 1.6 to 3.2 eV too high.", "Energies are from the Fermi level, and states are counted down to −17 eV. A shell may have gaps between its marks, so its centre is a mean and needn't be a level. Weight in a distant band can pull a mark far out, and the centre too.", "Densities of states are of both spins, and are converged to about 5%, except beside narrow peaks and in dips. Those at the Fermi level are averaged over about 0.1 eV, so beside a steep edge they take in its tail.", "The rest of the states lies in shells that aren't named, such as most elements' outer s, or in no orbital, as between the atoms. Most metals' empty p shells aren't projected on, so their neighbours' counts and shares take in part of that weight.", "The empty d shell of Ca is projected on for the shares, and not for the counts.", "The d shell of Ca is wide enough to take in part of the neighbours' states, so its weight at the Fermi level can be too high."], "values": {"filled_shells": {"Zn 3d": {"electrons_per_atom": 9.9, "centre_eV": -7.64, "lower_mark_eV": -7.9, "upper_mark_eV": -7.3}, "Ga 4s": {"electrons_per_atom": 1.3, "centre_eV": -6.48, "lower_mark_eV": -9.8, "upper_mark_eV": -2.2}, "Ga 4p": {"electrons_per_atom": 2.8, "centre_eV": -3.05, "lower_mark_eV": -7.7, "upper_mark_eV": -0.6}}, "states_at_the_fermi_level_per_eV_per_atom": 0.27, "mean_states_per_eV_per_atom_in_ranges_from_the_fermi_level": {"−1.5 to 0 eV": 0.38, "−0.3 to 0 eV": 0.31, "0 to 0.3 eV": 0.25, "0 to 1.5 eV": 0.21}, "shares_at_the_fermi_level_percent": {"Ga 4p": 61, "Ca 3d": 19, "Ga 4s": 6, "Zn 3d": 1, "the rest": 12}, "states_at_the_fermi_level_per_eV_per_atom_of_its_element": {"Ca 3d": 0.26, "Zn 3d": 0.012, "Ga 4s": 0.034, "Ga 4p": 0.32}}, "structure": {"cell": {"a": 11.016, "b": 11.704, "c": 5.851}, "sites": [["Ca", "8j", 0.2501, 0.1255, 0], ["Zn", "4a", 0, 0, 0.25], ["Zn", "8j", 0.1377, 0.3754, 0], ["Ga", "4b", 0.5, 0, 0.25], ["Ga", "8g", 0, 0.2486, 0.25], ["Ga", "8j", 0.1403, 0.8768, 0]], "relaxed_in": "r²SCAN", "starting_structure": "a calculated one from the Alexandria database"}, "ground_state": {"method": "r²SCAN", "program": "our DFT code", "energy_above_hull_meV_per_atom": 8, "magnetic_order": "none"}, "notes_on_the_results": {"notes": ["Within 1.5 eV of the Fermi level the density of states, per eV and atom and averaged over about 0.1 eV, is highest (0.49) at the lower end of that range. Within 1.5 eV of the Fermi level it is lowest (0.16) at +0.50 eV."]}, "run_times": {"this_property": ["Our DFT code, r²SCAN single point with density of states, 2 runs (20 atoms, 7×7×7 k-mesh, 13×13×13 k-mesh for the density of states): 2.0 to 2.2 min each on 16 vCPUs (AMD EPYC).", "Of these, the runs added for the analysis of the shells (methods run: r²SCAN) used 33 vCPU-minutes.", "Of these, the runs added for the analysis of the Fermi level (methods run: r²SCAN) used 35 vCPU-minutes.", "A calculation may also rest on runs that weren't added for it."]}}